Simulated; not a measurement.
{"material": "amorphous B₀.₉Be₀.₁O₁.₄₅ on GaN", "family": "amorphous insulators on GaN and silicon carbide", "design": {"channel": "GaN", "host": "B", "guest": "Be", "share": 0.1, "nitrogen": 0}, "what": "one periodic stack of amorphous B₀.₉Be₀.₁O₁.₄₅ and GaN(0001), with two interfaces", "formula": "Be6Ga120B52H18N120O93", "method": "Quenched from the melt with the learned potential PET-MAD, and partly relaxed in r²SCAN with the channel's inner planes held. The barriers use this stack's line-up, HSE06 edges for the channel, and dielectric-dependent PBE0 edges for the vibrating glass. The channel is two mirrored halves, whose backs are capped with hydrogen and face each other across a gap.", "check_against_measurements": {"summary": "Barriers for holes were compared with 18 photoemission values from three groups, mostly of simple oxides on GaN. A change of insulator within one group's values was 0.63 eV off, against 1.03 eV for predicting no change, but among the metal oxides alone it was hardly better than predicting no change. Barriers for electrons failed the same check (1.6 eV off, no better than no change), and oxynitrides, the interface's own dipole and the other properties are unchecked.", "properties": {"barrier for holes": {"bar": "missed, with an error in a change of 0.63 eV, where 0.5 was allowed and predicting no change gives 1.03", "least_change_taken_as_resolved": "0.65 eV"}}, "failed": {"barrier for electrons": "an error in a change of 1.63 eV, against a bar of 0.50 and 1.60 for predicting no change"}}, "known_limit": "Against 12 measured cases on GaN and SiC, ten of this method's conduction edges were within about 0.8 eV, as often high as low. MgO's was about 3 eV too low, and that of an oxide of Al and Ti 1.5 eV too high. So a change in the barrier for electrons between insulators was no better than predicting none.", "caveats": ["By our own rule, a cell is partly crystallised if its cations' strongest Bragg peak is over half a perfect crystal's. Glassy ones have 0.15 to 0.4 of it, and some lie between.", "The hybrid's gaps of these glasses can miss those of real films by about 2 eV either way. Silica's is 9.9 eV against a measured 8.9 (Afanas'ev and Stesmans, 2000), and MgO's barriers on GaN are 2.3 eV for holes and 0.1 for electrons, against a measured 1.2 and 2.8 (Supardan and colleagues, 2019)."], "quench_ps": 14.1, "partly_crystallised": false, "strongest_bragg_peak_of_the_cations": 0.181, "barriers_ev": {"electrons": 4.579, "holes": 2.283}, "r2scan_gap_at_one_k_point_ev": 2.08, "largest_force_left_ev_angstrom": 0.375, "structure_from_learned_potential": {"lattice_angstrom": [[9.567, 5.524, 0.0], [-9.567, 5.524, 0.0], [0.0, 0.0, 48.139]], "sites_fractional": [["Ga", 0.9934, 0.4965, 0.5829], ["Ga", 0.159, 0.8222, 0.5826], ["Ga", 0.9953, 0.9939, 0.5821], ["Ga", 0.1656, 0.3361, 0.5839], ["Ga", 0.3329, 0.6686, 0.5824], ["Ga", 0.3382, 0.1653, 0.5814], ["Ga", 0.5023, 0.5016, 0.5801], ["Ga", 0.6664, 0.8346, 0.585], ["Ga", 0.4964, 0.9944, 0.582], ["Ga", 0.6677, 0.332, 0.58], ["Ga", 0.8297, 0.6669, 0.5825], ["Ga", 0.8337, 0.1675, 0.5825], ["N", 0.1626, 0.658, 0.5686], ["N", 0.3268, 0.9937, 0.57], ["N", 0.1678, 0.1661, 0.5719], ["N", 0.3331, 0.4998, 0.57], ["N", 0.5034, 0.8321, 0.5689], ["N", 0.4999, 0.3309, 0.5682], ["N", 0.6669, 0.6723, 0.5689], ["N", 0.8298, 0.9992, 0.5695], ["N", 0.6647, 0.1637, 0.5696], ["N", 0.8295, 0.5026, 0.5687], ["N", 0.9975, 0.8295, 0.5687], ["N", 0.9992, 0.3316, 0.5692], ["Ga", 0.1661, 0.6651, 0.5287], ["Ga", 0.332, 0.9984, 0.5289], ["Ga", 0.1664, 0.1669, 0.5296], ["Ga", 0.3326, 0.5002, 0.5291], ["Ga", 0.5014, 0.8327, 0.5289], ["Ga", 0.5001, 0.3331, 0.5279], ["Ga", 0.6676, 0.6689, 0.5287], ["Ga", 0.8318, 0.9991, 0.5291], ["Ga", 0.6668, 0.1657, 0.5287], ["Ga", 0.8337, 0.5014, 0.5284], ["Ga", 0.9996, 0.8325, 0.5287], ["Ga", 1.0, 0.3332, 0.529], ["N", 0.0, 0.5, 0.5156], ["N", 0.1667, 0.8333, 0.5156], ["N", 0.0, 0.0, 0.5156], ["N", 0.1667, 0.3333, 0.5156], ["N", 0.3333, 0.6667, 0.5156], ["N", 0.3333, 0.1667, 0.5156], ["N", 0.5, 0.5, 0.5156], ["N", 0.6667, 0.8333, 0.5156], ["N", 0.5, 0.0, 0.5156], ["N", 0.6667, 0.3333, 0.5156], ["N", 0.8333, 0.6667, 0.5156], ["N", 0.8333, 0.1667, 0.5156], ["Ga", 0.0, 0.5, 0.4749], ["Ga", 0.1667, 0.8333, 0.4749], ["Ga", 0.0, 0.0, 0.4749], ["Ga", 0.1667, 0.3333, 0.4749], ["Ga", 0.3333, 0.6667, 0.4749], ["Ga", 0.3333, 0.1667, 0.4749], ["Ga", 0.5, 0.5, 0.4749], ["Ga", 0.6667, 0.8333, 0.4749], ["Ga", 0.5, 0.0, 0.4749], ["Ga", 0.6667, 0.3333, 0.4749], ["Ga", 0.8333, 0.6667, 0.4749], ["Ga", 0.8333, 0.1667, 0.4749], ["N", 0.1667, 0.6667, 0.4616], ["N", 0.3333, 1.0, 0.4616], ["N", 0.1667, 0.1667, 0.4616], ["N", 0.3333, 0.5, 0.4616], ["N", 0.5, 0.8333, 0.4616], ["N", 0.5, 0.3333, 0.4616], ["N", 0.6667, 0.6667, 0.4616], ["N", 0.8333, 1.0, 0.4616], ["N", 0.6667, 0.1667, 0.4616], ["N", 0.8333, 0.5, 0.4616], ["N", 0.0, 0.8333, 0.4616], ["N", 1.0, 0.3333, 0.4616], ["Ga", 0.1667, 0.6667, 0.421], ["Ga", 0.3333, 1.0, 0.421], ["Ga", 0.1667, 0.1667, 0.421], ["Ga", 0.3333, 0.5, 0.421], ["Ga", 0.5, 0.8333, 0.421], ["Ga", 0.5, 0.3333, 0.421], ["Ga", 0.6667, 0.6667, 0.421], ["Ga", 0.8333, 1.0, 0.421], ["Ga", 0.6667, 0.1667, 0.421], ["Ga", 0.8333, 0.5, 0.421], ["Ga", 0.0, 0.8333, 0.421], ["Ga", 1.0, 0.3333, 0.421], ["N", 0.0, 0.5, 0.4077], ["N", 0.1667, 0.8333, 0.4077], ["N", 0.0, 0.0, 0.4077], ["N", 0.1667, 0.3333, 0.4077], ["N", 0.3333, 0.6667, 0.4077], ["N", 0.3333, 0.1667, 0.4077], ["N", 0.5, 0.5, 0.4077], ["N", 0.6667, 0.8333, 0.4077], ["N", 0.5, 0.0, 0.4077], ["N", 0.6667, 0.3333, 0.4077], ["N", 0.8333, 0.6667, 0.4077], ["N", 0.8333, 0.1667, 0.4077], ["Ga", 0.0, 0.5, 0.367], ["Ga", 0.1667, 0.8333, 0.367], ["Ga", 0.0, 0.0, 0.367], ["Ga", 0.1667, 0.3333, 0.367], ["Ga", 0.3333, 0.6667, 0.367], ["Ga", 0.3333, 0.1667, 0.367], ["Ga", 0.5, 0.5, 0.367], ["Ga", 0.6667, 0.8333, 0.367], ["Ga", 0.5, 0.0, 0.367], ["Ga", 0.6667, 0.3333, 0.367], ["Ga", 0.8333, 0.6667, 0.367], ["Ga", 0.8333, 0.1667, 0.367], ["N", 0.1667, 0.6667, 0.3537], ["N", 0.3333, 1.0, 0.3537], ["N", 0.1667, 0.1667, 0.3537], ["N", 0.3333, 0.5, 0.3537], ["N", 0.5, 0.8333, 0.3537], ["N", 0.5, 0.3333, 0.3537], ["N", 0.6667, 0.6667, 0.3537], ["N", 0.8333, 1.0, 0.3537], ["N", 0.6667, 0.1667, 0.3537], ["N", 0.8333, 0.5, 0.3537], ["N", 0.0, 0.8333, 0.3537], ["N", 1.0, 0.3333, 0.3537], ["H", 0.3333, 1.0, 0.3326], ["H", 0.1667, 0.1667, 0.3326], ["H", 0.3333, 0.5, 0.3326], ["H", 0.5, 0.8333, 0.3326], ["H", 0.6667, 0.6667, 0.3326], ["H", 0.6667, 0.1667, 0.3326], ["H", 0.8333, 0.5, 0.3326], ["H", 0.0, 0.8333, 0.3326], ["H", 1.0, 0.3333, 0.3326], ["Ga", 0.9994, 0.4935, 0.0025], ["Ga", 0.1658, 0.8334, 0.0008], ["Ga", 0.0008, 0.9987, 0.9991], ["Ga", 0.172, 0.3298, 0.9992], ["Ga", 0.3298, 0.6595, 0.9984], ["Ga", 0.3369, 0.1617, 0.0002], ["Ga", 0.5029, 0.503, 0.0002], ["Ga", 0.665, 0.8245, 0.9991], ["Ga", 0.4958, 0.9934, 0.0018], ["Ga", 0.6641, 0.3301, 0.0074], ["Ga", 0.8325, 0.6604, 0.0009], ["Ga", 0.836, 0.1691, 0.9992], ["N", 0.1639, 0.6644, 0.0129], ["N", 0.3326, 0.9959, 0.015], ["N", 0.1698, 0.1617, 0.0132], ["N", 0.3333, 0.4964, 0.0134], ["N", 0.4976, 0.8269, 0.0125], ["N", 0.4989, 0.3334, 0.0138], ["N", 0.6711, 0.6644, 0.0147], ["N", 0.8314, 0.9991, 0.0114], ["N", 0.6652, 0.1622, 0.0135], ["N", 0.8329, 0.4942, 0.0154], ["N", 0.9967, 0.8315, 0.0131], ["N", 0.005, 0.3304, 0.0135], ["Ga", 0.1674, 0.6673, 0.0538], ["Ga", 0.3329, 0.9997, 0.0546], ["Ga", 0.167, 0.1659, 0.0536], ["Ga", 0.333, 0.4995, 0.0536], ["Ga", 0.4995, 0.8313, 0.0534], ["Ga", 0.498, 0.3337, 0.0547], ["Ga", 0.6673, 0.6666, 0.0543], ["Ga", 0.8331, 0.9993, 0.0529], ["Ga", 0.6668, 0.1645, 0.0548], ["Ga", 0.8344, 0.5011, 0.0555], ["Ga", 0.9997, 0.8338, 0.0537], ["Ga", 0.0013, 0.3326, 0.054], ["N", 0.0, 0.5, 0.0672], ["N", 0.1667, 0.8333, 0.0672], ["N", 0.0, 0.0, 0.0672], ["N", 0.1667, 0.3333, 0.0672], ["N", 0.3333, 0.6667, 0.0672], ["N", 0.3333, 0.1667, 0.0672], ["N", 0.5, 0.5, 0.0672], ["N", 0.6667, 0.8333, 0.0672], ["N", 0.5, 0.0, 0.0672], ["N", 0.6667, 0.3333, 0.0672], ["N", 0.8333, 0.6667, 0.0672], ["N", 0.8333, 0.1667, 0.0672], ["Ga", 0.0, 0.5, 0.1079], ["Ga", 0.1667, 0.8333, 0.1079], ["Ga", 0.0, 0.0, 0.1079], ["Ga", 0.1667, 0.3333, 0.1079], ["Ga", 0.3333, 0.6667, 0.1079], ["Ga", 0.3333, 0.1667, 0.1079], ["Ga", 0.5, 0.5, 0.1079], ["Ga", 0.6667, 0.8333, 0.1079], ["Ga", 0.5, 0.0, 0.1079], ["Ga", 0.6667, 0.3333, 0.1079], ["Ga", 0.8333, 0.6667, 0.1079], ["Ga", 0.8333, 0.1667, 0.1079], ["N", 0.1667, 0.6667, 0.1212], ["N", 0.3333, 1.0, 0.1212], ["N", 0.1667, 0.1667, 0.1212], ["N", 0.3333, 0.5, 0.1212], ["N", 0.5, 0.8333, 0.1212], ["N", 0.5, 0.3333, 0.1212], ["N", 0.6667, 0.6667, 0.1212], ["N", 0.8333, 1.0, 0.1212], ["N", 0.6667, 0.1667, 0.1212], ["N", 0.8333, 0.5, 0.1212], ["N", 0.0, 0.8333, 0.1212], ["N", 1.0, 0.3333, 0.1212], ["Ga", 0.1667, 0.6667, 0.1619], ["Ga", 0.3333, 1.0, 0.1619], ["Ga", 0.1667, 0.1667, 0.1619], ["Ga", 0.3333, 0.5, 0.1619], ["Ga", 0.5, 0.8333, 0.1619], ["Ga", 0.5, 0.3333, 0.1619], ["Ga", 0.6667, 0.6667, 0.1619], ["Ga", 0.8333, 1.0, 0.1619], ["Ga", 0.6667, 0.1667, 0.1619], ["Ga", 0.8333, 0.5, 0.1619], ["Ga", 0.0, 0.8333, 0.1619], ["Ga", 1.0, 0.3333, 0.1619], ["N", 0.0, 0.5, 0.1751], ["N", 0.1667, 0.8333, 0.1751], ["N", 0.0, 0.0, 0.1751], ["N", 0.1667, 0.3333, 0.1751], ["N", 0.3333, 0.6667, 0.1751], ["N", 0.3333, 0.1667, 0.1751], ["N", 0.5, 0.5, 0.1751], ["N", 0.6667, 0.8333, 0.1751], ["N", 0.5, 0.0, 0.1751], ["N", 0.6667, 0.3333, 0.1751], ["N", 0.8333, 0.6667, 0.1751], ["N", 0.8333, 0.1667, 0.1751], ["Ga", 0.0, 0.5, 0.2158], ["Ga", 0.1667, 0.8333, 0.2158], ["Ga", 0.0, 0.0, 0.2158], ["Ga", 0.1667, 0.3333, 0.2158], ["Ga", 0.3333, 0.6667, 0.2158], ["Ga", 0.3333, 0.1667, 0.2158], ["Ga", 0.5, 0.5, 0.2158], ["Ga", 0.6667, 0.8333, 0.2158], ["Ga", 0.5, 0.0, 0.2158], ["Ga", 0.6667, 0.3333, 0.2158], ["Ga", 0.8333, 0.6667, 0.2158], ["Ga", 0.8333, 0.1667, 0.2158], ["N", 0.1667, 0.6667, 0.2291], ["N", 0.3333, 1.0, 0.2291], ["N", 0.1667, 0.1667, 0.2291], ["N", 0.3333, 0.5, 0.2291], ["N", 0.5, 0.8333, 0.2291], ["N", 0.5, 0.3333, 0.2291], ["N", 0.6667, 0.6667, 0.2291], ["N", 0.8333, 1.0, 0.2291], ["N", 0.6667, 0.1667, 0.2291], ["N", 0.8333, 0.5, 0.2291], ["N", 0.0, 0.8333, 0.2291], ["N", 1.0, 0.3333, 0.2291], ["H", 0.3333, 1.0, 0.2503], ["H", 0.1667, 0.1667, 0.2503], ["H", 0.3333, 0.5, 0.2503], ["H", 0.5, 0.8333, 0.2503], ["H", 0.6667, 0.6667, 0.2503], ["H", 0.6667, 0.1667, 0.2503], ["H", 0.8333, 0.5, 0.2503], ["H", 0.0, 0.8333, 0.2503], ["H", 1.0, 0.3333, 0.2503], ["O", 0.6163, 0.2391, 0.9155], ["O", 0.3533, 0.5147, 0.7062], ["O", 0.3316, 0.7282, 0.8585], ["O", 0.1756, 0.8781, 0.9642], ["O", 0.9933, 0.0965, 0.876], ["O", 0.697, 0.6819, 0.8334], ["O", 0.0479, 0.5981, 0.6557], ["O", 0.885, 0.9516, 0.9153], ["O", 0.0529, 0.6762, 0.9365], ["O", 0.1412, 0.297, 0.71], ["B", 0.6989, 0.9711, 0.8553], ["B", 0.115, 0.1708, 0.9495], ["O", 0.3078, 0.4643, 0.7752], ["Be", 0.4842, 0.1251, 0.9022], ["B", 0.836, 0.8689, 0.7608], ["Be", 0.8311, 0.8106, 0.6333], ["O", 0.3264, 0.8735, 0.78], ["O", 0.651, 0.31, 0.6214], ["B", 0.1857, 0.8244, 0.7831], ["B", 0.919, 0.5529, 0.6667], ["B", 0.3524, 0.1121, 0.8592], ["O", 0.4724, 0.9967, 0.9638], ["O", 0.5237, 0.2924, 0.6629], ["O", 0.178, 0.0541, 0.6436], ["O", 0.8404, 0.2173, 0.9627], ["O", 0.0512, 0.8833, 0.9243], ["O", 0.5951, 0.8715, 0.7145], ["O", 0.4312, 0.453, 0.9028], ["B", 0.8803, 0.9943, 0.8886], ["O", 0.8898, 0.6381, 0.6819], ["O", 0.3445, 0.7129, 0.6189], ["B", 0.433, 0.462, 0.7765], ["B", 0.4835, 0.5311, 0.7066], ["Be", 0.0202, 0.0002, 0.6473], ["B", 0.4001, 0.2664, 0.7482], ["B", 0.4344, 0.8407, 0.6301], ["O", 0.6443, 0.5792, 0.8783], ["O", 0.1281, 0.1377, 0.9223], ["Be", 0.4162, 0.903, 0.9358], ["B", 0.8983, 0.1259, 0.6388], ["O", 0.9466, 0.4376, 0.7318], ["O", 0.1004, 0.855, 0.6904], ["O", 0.5647, 0.1141, 0.7096], ["O", 0.6757, 0.8064, 0.6751], ["O", 0.8403, 0.1879, 0.7383], ["O", 0.9439, 0.9448, 0.6176], ["B", 0.6018, 0.6552, 0.9505], ["B", 0.9731, 0.5492, 0.7484], ["O", 0.0169, 0.5442, 0.7746], ["O", 0.5636, 0.8887, 0.8467], ["B", 0.3867, 0.7938, 0.7785], ["O", 0.812, 0.9791, 0.7561], ["O", 0.392, 0.8838, 0.7215], ["B", 0.2135, 0.3766, 0.8539], ["O", 0.195, 0.4261, 0.6683], ["B", 0.4674, 0.7565, 0.8549], ["O", 0.2922, 0.3033, 0.6477], ["O", 0.1123, 0.7378, 0.805], ["O", 0.5944, 0.6561, 0.7138], ["O", 0.2345, 0.8318, 0.6537], ["B", 0.2071, 0.362, 0.6452], ["B", 0.2238, 0.8969, 0.6769], ["O", 0.4788, 0.8055, 0.7582], ["O", 0.97, 0.1127, 0.6575], ["O", 0.6791, 0.8178, 0.6264], ["B", 0.812, 0.2127, 0.8609], ["O", 0.5295, 0.5285, 0.9635], ["O", 0.9257, 0.8538, 0.7427], ["O", 0.781, 0.6521, 0.6214], ["O", 0.904, 0.3484, 0.8546], ["O", 0.3976, 0.1945, 0.6221], ["O", 0.7496, 0.1818, 0.8864], ["O", 0.3532, 0.6861, 0.7973], ["O", 0.5016, 0.4192, 0.6996], ["B", 0.49, 0.8548, 0.7316], ["O", 0.4787, 0.9693, 0.619], ["B", 0.5794, 0.204, 0.7303], ["B", 0.88, 0.3369, 0.9492], ["B", 0.7953, 0.3823, 0.633], ["O", 0.1461, 0.3608, 0.6208], ["O", 0.5039, 0.8384, 0.6542], ["B", 0.313, 0.6349, 0.9362], ["O", 0.0844, 0.5853, 0.8585], ["O", 0.0205, 0.0366, 0.9604], ["O", 0.2656, 0.5253, 0.9168], ["B", 0.5551, 0.4195, 0.6742], ["B", 0.6215, 0.7797, 0.7014], ["O", 0.388, 0.1661, 0.9637], ["B", 0.899, 0.1119, 0.7476], ["O", 0.4572, 0.1885, 0.7411], ["B", 0.6198, 0.6428, 0.8562], ["O", 0.6331, 0.5416, 0.6602], ["O", 0.2713, 0.2323, 0.7399], ["O", 0.2077, 0.35, 0.8826], ["O", 0.8185, 0.1372, 0.6214], ["B", 0.0946, 0.8176, 0.9415], ["O", 0.5297, 0.4923, 0.6169], ["O", 0.925, 0.8486, 0.6617], ["O", 0.6299, 0.6551, 0.9227], ["O", 0.3454, 0.0064, 0.6868], ["O", 0.2761, 0.6001, 0.9632], ["B", 0.5256, 0.2672, 0.6357], ["B", 0.569, 0.5629, 0.9021], ["B", 0.9462, 0.5937, 0.9532], ["O", 0.9441, 0.4684, 0.9639], ["O", 0.0803, 0.7295, 0.6153], ["B", 0.4106, 0.0712, 0.9516], ["B", 0.9693, 0.7808, 0.6785], ["B", 0.0087, 0.9809, 0.9277], ["O", 0.8918, 0.4066, 0.6145], ["O", 0.2201, 0.2852, 0.8353], ["B", 0.9988, 0.7889, 0.7491], ["O", 0.8607, 0.3505, 0.9221], ["O", 0.3855, 0.766, 0.9266], ["B", 0.9706, 0.4795, 0.8447], ["B", 0.4328, 0.0009, 0.7054], ["O", 0.0404, 0.1638, 0.7503], ["O", 0.121, 0.8613, 0.7639], ["O", 0.2481, 0.145, 0.8712], ["O", 0.4777, 0.3825, 0.7654], ["O", 0.4972, 0.6528, 0.8592], ["B", 0.3088, 0.4519, 0.9023], ["B", 0.2139, 0.6047, 0.8546], ["Be", 0.1359, 0.175, 0.8898], ["O", 0.7502, 0.9237, 0.8756], ["O", 0.7073, 0.3015, 0.7395], ["O", 0.5094, 0.5833, 0.7937], ["O", 0.3321, 0.1391, 0.8313], ["B", 0.6165, 0.8235, 0.6515], ["O", 0.9336, 0.5092, 0.8198], ["O", 0.2217, 0.4917, 0.8432], ["O", 0.6493, 0.7834, 0.9627], ["B", 0.1527, 0.2359, 0.7338], ["O", 0.7753, 0.1031, 0.8435], ["B", 0.2301, 0.4093, 0.6947], ["B", 0.8343, 0.3066, 0.7362], ["B", 0.0193, 0.6004, 0.8002], ["Be", 0.6764, 0.695, 0.8035], ["B", 0.3821, 0.5865, 0.7902], ["B", 0.2547, 0.1906, 0.8435], ["B", 0.7401, 0.2586, 0.9078], ["B", 0.646, 0.5621, 0.632], ["O", 0.4444, 0.0945, 0.8719], ["O", 0.3828, 0.0199, 0.9245], ["O", 0.1703, 0.2937, 0.9619], ["O", 0.8585, 0.6311, 0.9644], ["O", 0.7724, 0.7781, 0.7812], ["O", 0.9553, 0.656, 0.7396], ["B", 0.2799, 0.1805, 0.6398], ["O", 0.8093, 0.4201, 0.66], ["B", 0.124, 0.7196, 0.6409]]}, "structure_after_r2scan": {"lattice_angstrom": [[9.567, 5.524, 0.0], [-9.567, 5.524, 0.0], [0.0, 0.0, 48.139]], "sites_fractional": [["Ga", 0.995, 0.4959, 0.5809], ["Ga", 0.1595, 0.8257, 0.5827], ["Ga", 0.9957, 0.9964, 0.5824], ["Ga", 0.1699, 0.3376, 0.5842], ["Ga", 0.3282, 0.6695, 0.5835], ["Ga", 0.3397, 0.1655, 0.5819], ["Ga", 0.506, 0.5035, 0.5809], ["Ga", 0.6648, 0.8354, 0.5838], ["Ga", 0.4978, 0.996, 0.5836], ["Ga", 0.6695, 0.333, 0.5807], ["Ga", 0.8318, 0.6706, 0.5815], ["Ga", 0.8368, 0.1692, 0.5833], ["N", 0.1618, 0.6601, 0.5681], ["N", 0.3296, 0.9956, 0.5701], ["N", 0.17, 0.1672, 0.5718], ["N", 0.3369, 0.5043, 0.5707], ["N", 0.498, 0.8311, 0.5696], ["N", 0.5015, 0.3318, 0.5686], ["N", 0.6676, 0.6728, 0.5683], ["N", 0.8301, 0.001, 0.5692], ["N", 0.6668, 0.1645, 0.5703], ["N", 0.8294, 0.5036, 0.5685], ["N", 0.9986, 0.8331, 0.5685], ["N", 0.0033, 0.3308, 0.5688], ["Ga", 0.1663, 0.6657, 0.5285], ["Ga", 0.3327, 0.9989, 0.5292], ["Ga", 0.1668, 0.1671, 0.5298], ["Ga", 0.3333, 0.5012, 0.5296], ["Ga", 0.5003, 0.8326, 0.5293], ["Ga", 0.5002, 0.3332, 0.5283], ["Ga", 0.6673, 0.6687, 0.5285], ["Ga", 0.832, 0.9997, 0.5292], ["Ga", 0.6669, 0.1655, 0.5293], ["Ga", 0.8331, 0.5012, 0.5283], ["Ga", 0.9999, 0.8333, 0.5286], ["Ga", 0.0004, 0.3323, 0.5289], ["N", 0.0, 0.5, 0.5156], ["N", 0.1667, 0.8333, 0.5156], ["N", 0.0, 0.0, 0.5156], ["N", 0.1667, 0.3333, 0.5156], ["N", 0.3333, 0.6667, 0.5156], ["N", 0.3333, 0.1667, 0.5156], ["N", 0.5, 0.5, 0.5156], ["N", 0.6667, 0.8333, 0.5156], ["N", 0.5, 0.0, 0.5156], ["N", 0.6667, 0.3333, 0.5156], ["N", 0.8333, 0.6667, 0.5156], ["N", 0.8333, 0.1667, 0.5156], ["Ga", 0.0, 0.5, 0.4749], ["Ga", 0.1667, 0.8333, 0.4749], ["Ga", 0.0, 0.0, 0.4749], ["Ga", 0.1667, 0.3333, 0.4749], ["Ga", 0.3333, 0.6667, 0.4749], ["Ga", 0.3333, 0.1667, 0.4749], ["Ga", 0.5, 0.5, 0.4749], ["Ga", 0.6667, 0.8333, 0.4749], ["Ga", 0.5, 0.0, 0.4749], ["Ga", 0.6667, 0.3333, 0.4749], ["Ga", 0.8333, 0.6667, 0.4749], ["Ga", 0.8333, 0.1667, 0.4749], ["N", 0.1667, 0.6667, 0.4616], ["N", 0.3333, 1.0, 0.4616], ["N", 0.1667, 0.1667, 0.4616], ["N", 0.3333, 0.5, 0.4616], ["N", 0.5, 0.8333, 0.4616], ["N", 0.5, 0.3333, 0.4616], ["N", 0.6667, 0.6667, 0.4616], ["N", 0.8333, 1.0, 0.4616], ["N", 0.6667, 0.1667, 0.4616], ["N", 0.8333, 0.5, 0.4616], ["N", 0.0, 0.8333, 0.4616], ["N", 1.0, 0.3333, 0.4616], ["Ga", 0.1667, 0.6667, 0.421], ["Ga", 0.3333, 1.0, 0.421], ["Ga", 0.1667, 0.1667, 0.421], ["Ga", 0.3333, 0.5, 0.421], ["Ga", 0.5, 0.8333, 0.421], ["Ga", 0.5, 0.3333, 0.421], ["Ga", 0.6667, 0.6667, 0.421], ["Ga", 0.8333, 1.0, 0.421], ["Ga", 0.6667, 0.1667, 0.421], ["Ga", 0.8333, 0.5, 0.421], ["Ga", 0.0, 0.8333, 0.421], ["Ga", 1.0, 0.3333, 0.421], ["N", 0.0, 0.5, 0.4077], ["N", 0.1667, 0.8333, 0.4077], ["N", 0.0, 0.0, 0.4077], ["N", 0.1667, 0.3333, 0.4077], ["N", 0.3333, 0.6667, 0.4077], ["N", 0.3333, 0.1667, 0.4077], ["N", 0.5, 0.5, 0.4077], ["N", 0.6667, 0.8333, 0.4077], ["N", 0.5, 0.0, 0.4077], ["N", 0.6667, 0.3333, 0.4077], ["N", 0.8333, 0.6667, 0.4077], ["N", 0.8333, 0.1667, 0.4077], ["Ga", 0.0, 0.5, 0.367], ["Ga", 0.1667, 0.8333, 0.367], ["Ga", 0.0, 0.0, 0.367], ["Ga", 0.1667, 0.3333, 0.367], ["Ga", 0.3333, 0.6667, 0.367], ["Ga", 0.3333, 0.1667, 0.367], ["Ga", 0.5, 0.5, 0.367], ["Ga", 0.6667, 0.8333, 0.367], ["Ga", 0.5, 0.0, 0.367], ["Ga", 0.6667, 0.3333, 0.367], ["Ga", 0.8333, 0.6667, 0.367], ["Ga", 0.8333, 0.1667, 0.367], ["N", 0.1667, 0.6667, 0.3537], ["N", 0.3333, 1.0, 0.3537], ["N", 0.1667, 0.1667, 0.3537], ["N", 0.3333, 0.5, 0.3537], ["N", 0.5, 0.8333, 0.3537], ["N", 0.5, 0.3333, 0.3537], ["N", 0.6667, 0.6667, 0.3537], ["N", 0.8333, 1.0, 0.3537], ["N", 0.6667, 0.1667, 0.3537], ["N", 0.8333, 0.5, 0.3537], ["N", 0.0, 0.8333, 0.3537], ["N", 1.0, 0.3333, 0.3537], ["H", 0.3333, 1.0, 0.3326], ["H", 0.1667, 0.1667, 0.3326], ["H", 0.3333, 0.5, 0.3326], ["H", 0.5, 0.8333, 0.3326], ["H", 0.6667, 0.6667, 0.3326], ["H", 0.6667, 0.1667, 0.3326], ["H", 0.8333, 0.5, 0.3326], ["H", 0.0, 0.8333, 0.3326], ["H", 1.0, 0.3333, 0.3326], ["Ga", 0.0005, 0.4976, 0.0018], ["Ga", 0.1665, 0.8374, 0.0002], ["Ga", 0.0026, 0.0039, 0.9985], ["Ga", 0.1731, 0.3341, 0.9995], ["Ga", 0.3316, 0.6654, 0.999], ["Ga", 0.3374, 0.1655, 0.0002], ["Ga", 0.5047, 0.5078, 0.9992], ["Ga", 0.6672, 0.8294, 0.9995], ["Ga", 0.4967, 0.9971, 0.0016], ["Ga", 0.6651, 0.3334, 0.0066], ["Ga", 0.8341, 0.6644, 0.0009], ["Ga", 0.8371, 0.1737, 0.9986], ["N", 0.1642, 0.6682, 0.0129], ["N", 0.3332, 0.9993, 0.0148], ["N", 0.1707, 0.1656, 0.0132], ["N", 0.3354, 0.5011, 0.0132], ["N", 0.4999, 0.8318, 0.0128], ["N", 0.5003, 0.3378, 0.0135], ["N", 0.6723, 0.6676, 0.0147], ["N", 0.8339, 0.0042, 0.0113], ["N", 0.6664, 0.1656, 0.0133], ["N", 0.8341, 0.4972, 0.0151], ["N", 0.9981, 0.8364, 0.013], ["N", 0.0058, 0.3345, 0.0133], ["Ga", 0.1671, 0.6677, 0.0536], ["Ga", 0.3328, 0.9999, 0.0544], ["Ga", 0.1669, 0.1662, 0.0535], ["Ga", 0.3334, 0.5, 0.0534], ["Ga", 0.4998, 0.8322, 0.0535], ["Ga", 0.4982, 0.3344, 0.0544], ["Ga", 0.6674, 0.6667, 0.0542], ["Ga", 0.8336, 0.0002, 0.0528], ["Ga", 0.6669, 0.1651, 0.0545], ["Ga", 0.8345, 0.5013, 0.0552], ["Ga", 0.9998, 0.8345, 0.0535], ["Ga", 0.0013, 0.3333, 0.0538], ["N", 0.0, 0.5, 0.0672], ["N", 0.1667, 0.8333, 0.0672], ["N", 0.0, 0.0, 0.0672], ["N", 0.1667, 0.3333, 0.0672], ["N", 0.3333, 0.6667, 0.0672], ["N", 0.3333, 0.1667, 0.0672], ["N", 0.5, 0.5, 0.0672], ["N", 0.6667, 0.8333, 0.0672], ["N", 0.5, 0.0, 0.0672], ["N", 0.6667, 0.3333, 0.0672], ["N", 0.8333, 0.6667, 0.0672], ["N", 0.8333, 0.1667, 0.0672], ["Ga", 0.0, 0.5, 0.1079], ["Ga", 0.1667, 0.8333, 0.1079], ["Ga", 0.0, 0.0, 0.1079], ["Ga", 0.1667, 0.3333, 0.1079], ["Ga", 0.3333, 0.6667, 0.1079], ["Ga", 0.3333, 0.1667, 0.1079], ["Ga", 0.5, 0.5, 0.1079], ["Ga", 0.6667, 0.8333, 0.1079], ["Ga", 0.5, 0.0, 0.1079], ["Ga", 0.6667, 0.3333, 0.1079], ["Ga", 0.8333, 0.6667, 0.1079], ["Ga", 0.8333, 0.1667, 0.1079], ["N", 0.1667, 0.6667, 0.1212], ["N", 0.3333, 1.0, 0.1212], ["N", 0.1667, 0.1667, 0.1212], ["N", 0.3333, 0.5, 0.1212], ["N", 0.5, 0.8333, 0.1212], ["N", 0.5, 0.3333, 0.1212], ["N", 0.6667, 0.6667, 0.1212], ["N", 0.8333, 1.0, 0.1212], ["N", 0.6667, 0.1667, 0.1212], ["N", 0.8333, 0.5, 0.1212], ["N", 0.0, 0.8333, 0.1212], ["N", 1.0, 0.3333, 0.1212], ["Ga", 0.1667, 0.6667, 0.1619], ["Ga", 0.3333, 1.0, 0.1619], ["Ga", 0.1667, 0.1667, 0.1619], ["Ga", 0.3333, 0.5, 0.1619], ["Ga", 0.5, 0.8333, 0.1619], ["Ga", 0.5, 0.3333, 0.1619], ["Ga", 0.6667, 0.6667, 0.1619], ["Ga", 0.8333, 1.0, 0.1619], ["Ga", 0.6667, 0.1667, 0.1619], ["Ga", 0.8333, 0.5, 0.1619], ["Ga", 0.0, 0.8333, 0.1619], ["Ga", 1.0, 0.3333, 0.1619], ["N", 0.0, 0.5, 0.1751], ["N", 0.1667, 0.8333, 0.1751], ["N", 0.0, 0.0, 0.1751], ["N", 0.1667, 0.3333, 0.1751], ["N", 0.3333, 0.6667, 0.1751], ["N", 0.3333, 0.1667, 0.1751], ["N", 0.5, 0.5, 0.1751], ["N", 0.6667, 0.8333, 0.1751], ["N", 0.5, 0.0, 0.1751], ["N", 0.6667, 0.3333, 0.1751], ["N", 0.8333, 0.6667, 0.1751], ["N", 0.8333, 0.1667, 0.1751], ["Ga", 0.0, 0.5, 0.2158], ["Ga", 0.1667, 0.8333, 0.2158], ["Ga", 0.0, 0.0, 0.2158], ["Ga", 0.1667, 0.3333, 0.2158], ["Ga", 0.3333, 0.6667, 0.2158], ["Ga", 0.3333, 0.1667, 0.2158], ["Ga", 0.5, 0.5, 0.2158], ["Ga", 0.6667, 0.8333, 0.2158], ["Ga", 0.5, 0.0, 0.2158], ["Ga", 0.6667, 0.3333, 0.2158], ["Ga", 0.8333, 0.6667, 0.2158], ["Ga", 0.8333, 0.1667, 0.2158], ["N", 0.1667, 0.6667, 0.2291], ["N", 0.3333, 1.0, 0.2291], ["N", 0.1667, 0.1667, 0.2291], ["N", 0.3333, 0.5, 0.2291], ["N", 0.5, 0.8333, 0.2291], ["N", 0.5, 0.3333, 0.2291], ["N", 0.6667, 0.6667, 0.2291], ["N", 0.8333, 1.0, 0.2291], ["N", 0.6667, 0.1667, 0.2291], ["N", 0.8333, 0.5, 0.2291], ["N", 0.0, 0.8333, 0.2291], ["N", 1.0, 0.3333, 0.2291], ["H", 0.3333, 1.0, 0.2503], ["H", 0.1667, 0.1667, 0.2503], ["H", 0.3333, 0.5, 0.2503], ["H", 0.5, 0.8333, 0.2503], ["H", 0.6667, 0.6667, 0.2503], ["H", 0.6667, 0.1667, 0.2503], ["H", 0.8333, 0.5, 0.2503], ["H", 0.0, 0.8333, 0.2503], ["H", 1.0, 0.3333, 0.2503], ["O", 0.6221, 0.2534, 0.9164], ["O", 0.3924, 0.5564, 0.7052], ["O", 0.3703, 0.7824, 0.8544], ["O", 0.1727, 0.8843, 0.9638], ["O", 0.0022, 0.1415, 0.8776], ["O", 0.747, 0.7454, 0.8313], ["O", 0.0906, 0.5964, 0.6505], ["O", 0.8939, 0.9739, 0.9138], ["O", 0.051, 0.6864, 0.935], ["O", 0.176, 0.345, 0.7111], ["B", 0.7276, 0.0268, 0.8528], ["B", 0.1214, 0.1841, 0.9495], ["O", 0.3492, 0.5044, 0.7762], ["Be", 0.4886, 0.1449, 0.9022], ["B", 0.8763, 0.9337, 0.7596], ["Be", 0.8565, 0.8213, 0.6351], ["O", 0.3435, 0.8916, 0.7759], ["O", 0.6708, 0.3206, 0.6221], ["B", 0.205, 0.8379, 0.7825], ["B", 0.9684, 0.5664, 0.6625], ["B", 0.3571, 0.1429, 0.859], ["O", 0.4733, 0.0054, 0.9637], ["O", 0.5527, 0.3199, 0.6638], ["O", 0.1925, 0.0634, 0.6375], ["O", 0.8418, 0.2262, 0.9623], ["O", 0.0546, 0.8979, 0.9235], ["O", 0.6273, 0.9083, 0.7112], ["O", 0.46, 0.5056, 0.8955], ["B", 0.8895, 0.0338, 0.8889], ["O", 0.9462, 0.6574, 0.6775], ["O", 0.3045, 0.7181, 0.6198], ["B", 0.4739, 0.5014, 0.7762], ["B", 0.5219, 0.571, 0.7052], ["Be", 0.0389, 0.0132, 0.6461], ["B", 0.4257, 0.3033, 0.7477], ["B", 0.4097, 0.8543, 0.6356], ["O", 0.685, 0.6454, 0.8763], ["O", 0.1373, 0.1547, 0.9222], ["Be", 0.4281, 0.9198, 0.9348], ["B", 0.9155, 0.1338, 0.6394], ["O", 0.9662, 0.4988, 0.7337], ["O", 0.1497, 0.8813, 0.6854], ["O", 0.5979, 0.1593, 0.7079], ["O", 0.6996, 0.8439, 0.6702], ["O", 0.8699, 0.2497, 0.7392], ["O", 0.9443, 0.9563, 0.6182], ["B", 0.613, 0.6675, 0.9503], ["B", 0.9661, 0.6052, 0.7484], ["O", 0.9256, 0.5772, 0.7758], ["O", 0.5996, 0.9451, 0.8411], ["B", 0.4173, 0.8247, 0.7756], ["O", 0.8444, 0.0385, 0.7549], ["O", 0.4286, 0.9264, 0.7188], ["B", 0.2346, 0.4145, 0.8535], ["O", 0.2358, 0.4547, 0.6674], ["B", 0.5059, 0.8125, 0.8499], ["O", 0.3077, 0.3049, 0.6507], ["O", 0.1391, 0.7242, 0.7996], ["O", 0.6361, 0.6978, 0.7097], ["O", 0.2831, 0.8413, 0.6519], ["B", 0.2324, 0.3726, 0.646], ["B", 0.2721, 0.9199, 0.673], ["O", 0.5072, 0.8364, 0.7548], ["O", 0.995, 0.1283, 0.6574], ["O", 0.6624, 0.8184, 0.6226], ["B", 0.8481, 0.2676, 0.8589], ["O", 0.5349, 0.539, 0.9625], ["O", 0.9787, 0.9312, 0.7433], ["O", 0.7947, 0.6706, 0.6206], ["O", 0.9656, 0.3958, 0.8564], ["O", 0.4212, 0.2107, 0.6232], ["O", 0.7539, 0.2454, 0.8793], ["O", 0.403, 0.7315, 0.7964], ["O", 0.534, 0.4532, 0.7002], ["B", 0.5223, 0.8908, 0.7287], ["O", 0.4808, 0.9774, 0.6204], ["B", 0.6025, 0.2462, 0.7284], ["B", 0.8841, 0.3455, 0.9484], ["B", 0.8172, 0.3896, 0.6323], ["O", 0.1697, 0.3653, 0.6214], ["O", 0.4935, 0.8286, 0.6541], ["B", 0.3298, 0.6567, 0.9364], ["O", 0.1255, 0.6385, 0.8557], ["O", 0.0251, 0.0502, 0.9601], ["O", 0.2856, 0.5423, 0.9189], ["B", 0.5836, 0.4465, 0.6748], ["B", 0.6545, 0.8185, 0.6974], ["O", 0.3855, 0.1722, 0.9636], ["B", 0.9301, 0.1752, 0.7486], ["O", 0.4749, 0.2214, 0.7381], ["B", 0.6631, 0.7048, 0.8533], ["O", 0.6586, 0.567, 0.66], ["O", 0.2945, 0.2725, 0.7424], ["O", 0.2264, 0.3837, 0.8821], ["O", 0.8328, 0.1436, 0.6223], ["B", 0.0936, 0.8276, 0.9406], ["O", 0.5472, 0.4965, 0.6173], ["O", 0.9556, 0.8641, 0.662], ["O", 0.6518, 0.674, 0.9231], ["O", 0.3925, 0.0379, 0.6806], ["O", 0.2852, 0.628, 0.9633], ["B", 0.5485, 0.2863, 0.6369], ["B", 0.599, 0.6096, 0.899], ["B", 0.9489, 0.6024, 0.9524], ["O", 0.9493, 0.4778, 0.9629], ["O", 0.0989, 0.7536, 0.6169], ["B", 0.4112, 0.0795, 0.9514], ["B", 0.0157, 0.7994, 0.6752], ["B", 0.0159, 0.9986, 0.9263], ["O", 0.9069, 0.4069, 0.6127], ["O", 0.2297, 0.3186, 0.8345], ["B", 0.0382, 0.8539, 0.7508], ["O", 0.8682, 0.3589, 0.9211], ["O", 0.4049, 0.7851, 0.9256], ["B", 0.0092, 0.5229, 0.8452], ["B", 0.4726, 0.042, 0.7022], ["O", 0.071, 0.232, 0.753], ["O", 0.1369, 0.9007, 0.7713], ["O", 0.2496, 0.1717, 0.8702], ["O", 0.5136, 0.4198, 0.7641], ["O", 0.5395, 0.7119, 0.8541], ["B", 0.332, 0.4868, 0.9003], ["B", 0.2544, 0.6554, 0.8523], ["Be", 0.1467, 0.2079, 0.8902], ["O", 0.7597, 0.9762, 0.876], ["O", 0.7261, 0.3515, 0.7376], ["O", 0.5558, 0.6248, 0.7924], ["O", 0.3419, 0.1728, 0.8309], ["B", 0.6143, 0.8338, 0.6481], ["O", 0.9427, 0.5351, 0.8223], ["O", 0.2635, 0.5392, 0.8438], ["O", 0.6588, 0.7941, 0.963], ["B", 0.1825, 0.2868, 0.7359], ["O", 0.8155, 0.1576, 0.8418], ["B", 0.2684, 0.4486, 0.6945], ["B", 0.8569, 0.3642, 0.7368], ["B", 0.0022, 0.6164, 0.7995], ["Be", 0.7201, 0.7482, 0.8013], ["B", 0.4289, 0.6294, 0.7901], ["B", 0.2619, 0.2222, 0.8427], ["B", 0.7462, 0.2867, 0.9056], ["B", 0.6636, 0.5781, 0.6317], ["O", 0.4462, 0.1227, 0.8721], ["O", 0.389, 0.033, 0.924], ["O", 0.1762, 0.3066, 0.9621], ["O", 0.8611, 0.6377, 0.9644], ["O", 0.8072, 0.8334, 0.7782], ["O", 0.0047, 0.7313, 0.7368], ["B", 0.2993, 0.1899, 0.6391], ["O", 0.8456, 0.4359, 0.6586], ["B", 0.176, 0.7148, 0.6341]]}, "definitions": "The barrier for holes is the channel's valence edge less the insulator's, and that for electrons is the insulator's conduction edge less the channel's. By our own rule, the glass's valence edge passes over one filled level for every 20 anions, which in oxides usually puts it 0.2 to 0.7 eV under the highest, and with nitrogen can put it further. Its conduction edge passes over up to as many empty levels that are spread over fewer than ten atoms.", "run_times": ["r²SCAN and HSE06 on the channel's crystal (4 atoms): 11 s on 16 vCPUs (Intel Xeon).", "melt, quench and vibrations of the glass with PET-MAD, 6 runs (130 atoms): 5,224 to 5,422 s each on 4 vCPUs (AMD EPYC).", "r²SCAN relaxation of the glass in the DFT code, 6 runs (130 atoms): 311 to 1,021 s each on 16 vCPUs (AMD EPYC, Intel Xeon).", "levels of the glass in the DFT code, once with HSE06 and twice with dielectric-dependent PBE0, 6 runs (130 atoms): 217 to 581 s each on 16 vCPUs (AMD EPYC, Intel Xeon).", "melt and quench of the insulator on the channel with PET-MAD, 10 runs (319 atoms): 1,572 to 3,678 s each on 16 vCPUs (AMD EPYC).", "r²SCAN relaxation of the stack in the DFT code, 10 runs (409 atoms): 523 to 881 s each on 16 vCPUs (AMD EPYC, Intel Xeon)."]}